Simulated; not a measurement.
{"formula": "NaAgBi2S4", "space_group": "I-4m2", "property": "band gap", "method": {"name": "HSE06, without phonons or spin–orbit coupling, but for the values that name the coupling", "program": "dft", "known_error": "In our tests on 56 compounds of Tl, Pb or Bi, HSE06 without spin–orbit coupling missed the measured gap by 0.5 eV on average, and was usually too wide."}, "notes": ["HSE06's band edges were sought on its k-mesh, at points where the ground state's bands lie at or near their edges, and where its own levels pointed to a narrower gap. So a place that symmetry doesn't fix is usually taken from those bands, and is only rough.", "The change that spin–orbit coupling makes to the gap is from HSE06 made self-consistent with it.", "The gap with the coupling is the one to compare with measurement.", "In our tests on 16 gaps under 4 eV, HSE06 with the coupling was 0.2 eV narrower than measured on average, and it can be 1 eV narrower in an ionic crystal.", "Coordinates of k are in the reciprocal axes of the conventional cell."], "caution": "Some of these results are doubtful; see the notes after them.", "structure": {"cell": {"a": 5.618, "c": 11.609}, "sites": [["Na", "2a", 0, 0, 0], ["Ag", "2c", 0, 0.5, 0.25], ["Bi", "2b", 0, 0, 0.5], ["Bi", "2d", 0, 0.5, 0.75], ["S", "4e", 0, 0, 0.2578], ["S", "4f", 0, 0.5, 0.5066]], "relaxed_in": "r²SCAN", "starting_structure": "a calculated one from the Alexandria database"}, "values": {"band_gap_eV": 0.93, "gap_type": "indirect, but nearly direct", "valence_top_at": "zone-boundary point k = (0.5, 0.5, 0.5)", "conduction_bottom_at": "near k = (0.54, 0.46, 0)", "least_direct_gap_eV": 0.95, "least_direct_gap_at": "near k = (0.54, 0.46, 0)", "band_gap_with_spin_orbit_eV": 0.06, "gap_type_with_spin_orbit": "direct, or nearly so", "least_direct_gap_with_spin_orbit_eV": 0.06}, "ground_state": {"method": "r²SCAN", "program": "dft", "energy_above_hull_meV_per_atom": 34, "band_gap_eV": 0.49, "band_gap_with_spin_orbit_eV": 0.0, "magnetic_order": "none"}, "notes_on_the_results": {"notes": ["At their nearest, the two edges' k-points lie 0.28 Å⁻¹ apart.", "In so narrow a gap the coupling may have inverted the bands, which this calculation doesn't check.", "The remaining notes are on the crystal's structure and ground state.", "Spin–orbit coupling takes the ground state's density of states at the Fermi level from 0.00 to 0.07 per eV per atom."]}, "run_times": {"this_property": ["HSE06 single point with band energies (8 atoms, 75 k-points, bands at 4 k-points): 17 s on 16 vCPUs (Intel Xeon).", "HSE06 single point (8 atoms, 75 k-points): 14 s on 16 vCPUs (Intel Xeon).", "HSE06+SOC single point with band energies, 3 runs (8 atoms, 75 k-points, bands at 3 k-points): 3.0 to 4.5 min each on 16 vCPUs (Intel Xeon), summing to 12 min.", "Together these used 3.2 vCPU-hours."]}}